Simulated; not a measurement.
{"formula": "ZrSnO4", "space_group": "I-4m2", "property": "relaxed structure and formation energy", "method": {"name": "r²SCAN", "program": "dft", "known_error": "On oxides and halides in our tests, it missed measured formation enthalpies by 0.07 eV per atom and volumes by 1% on average. Its competing phases and elements may have used any of our builds. Put on one zero, their energies agreed within 0.13 meV per atom in nine of ten, but about one magnetic run in fifty ended in another state."}, "notes": ["A learned potential took the relaxation's first steps, and DFT finished it. No distortion of lower symmetry was looked for, except any that an order of spins or orbitals brings, so the crystal may be unstable against one.", "The values with spin–orbit coupling rest on a further run, with no atom moved. All the others leave it out.", "The hull is built from a list of measured and predicted phases of these elements, in the same method. Most of those were relaxed by a learned potential and then loosely by DFT, which in a few left the potential's cell as it was.", "In our tests the cohesive energies of 22 transition metals missed by 0.4 eV per atom on average, and a compound carries its elements' errors in proportion.", "A label such as O1 counts that element's sites, in the structure's order.", "The formation energy is relative to ω-Zr (lower in r²SCAN than its usual form), grey Sn and O₂ molecules.", "The gap in r²SCAN is typically 20 to 30% too narrow, by our tests."], "structure": {"cell": {"a": 3.969, "c": 10.718}, "sites": [["Zr", "2a", 0, 0, 0], ["Sn", "2c", 0, 0.5, 0.25], ["O", "4e", 0, 0, 0.2027], ["O", "4f", 0, 0.5, 0.0541]], "relaxed_in": "r²SCAN", "before_relaxation": {"source": "a calculated one from the Alexandria database", "space_group": "I-4m2", "cell": {"a": 4.012, "c": 10.918}, "sites": [["Zr", "2a", 0, 0, 0], ["Sn", "2c", 0, 0.5, 0.25], ["O", "4e", 0, 0, 0.201], ["O", "4f", 0, 0.5, 0.0549]]}}, "values": {"formation_energy_eV_per_atom": -2.72, "energy_above_hull_meV_per_atom": 86, "cohesive_energy_eV_per_atom": 6.11, "band_gap_eV": 3.92, "gap_is_direct": false, "least_direct_gap_eV": 4.21, "density_g_per_cm3": 5.39, "volume_Å3_per_atom": 14.07, "magnetic_order": "none", "formation_energy_with_spin_orbit_eV_per_atom": -2.716, "band_gap_with_spin_orbit_eV": 3.92, "least_direct_gap_with_spin_orbit_eV": 4.21, "dimensions_of_bonding": 3, "is_polar": false, "nearest_neighbours_Å": {"Sn–O": 2.05, "Zr–O": 2.07}, "neighbours": {"Zr": "6 O (4 at 2.07 and 2 at 2.17 Å)", "Sn": "6 O (4 at 2.05 and 2 at 2.10 Å)", "O1": "2 Sn at 2.05 Å and 1 Zr at 2.17 Å", "O2": "2 Zr at 2.07 Å and 1 Sn at 2.10 Å"}, "shortest_distances_of_other_pairs_Å": {"Zr–Sn": 3.33, "Zr–Zr": 3.97, "Sn–Sn": 3.97}, "lowest_mixture_of_other_formulas": [{"formula": "SnO2", "space_group": "P4_2/mnm", "share_of_atoms": 0.5, "formation_energy_eV_per_atom": -1.869, "structure_is_from": "the Materials Project"}, {"formula": "ZrO2", "space_group": "P2_1/c", "share_of_atoms": 0.5, "formation_energy_eV_per_atom": -3.742, "structure_is_from": "the Materials Project"}], "energy_above_that_mixture_meV_per_atom": 86}, "notes_on_the_results": {"notes": ["Through its 6 O, Zr shares edges with 4 Sn, and corners with 4 Zr (Zr–O–Zr 147°). Through its 6 O, Sn shares edges with 4 Zr, and corners with 4 Sn (Sn–O–Sn 151°).", "Another structure of this formula, one from Alexandria in space group Cmmm, lies 44 meV per atom below the crystal. That structure has a formation energy of −2.764 eV per atom and 12.5 Å³ per atom, and is listed with 6 atoms in its primitive cell. On its own mesh of k-points, that structure's gap is 2.8 eV in r²SCAN.", "No moments survive from a start with parallel spins.", "The band gap is indirect, from the zone-boundary point k = (0.5, 0.5, 0.5) to Γ. The least direct gap lies at Γ. Here k is in the reciprocal axes of the conventional cell."]}, "run_times": {"relaxation_and_ground_state": ["The learned potential PET-MAD, first guess at the structure, which DFT may not use (6 atoms): 10 s on 4 vCPUs (AMD EPYC).", "r²SCAN single point, 3 runs (6 atoms): from 3 s (75 k-points) to 8 s (512 k-points) on 4 vCPUs (AMD EPYC), summing to 18 s.", "r²SCAN relaxation (6 atoms, 128 k-points, 6 steps): 8 s on 4 vCPUs (AMD EPYC).", "r²SCAN single point with band energies, 2 runs (6 atoms, 128 k-points): 6 s (bands at 11 k-points) and 9 s (bands at 87 k-points) on 4 vCPUs (AMD EPYC).", "r²SCAN+SOC single point with band energies (6 atoms, 75 k-points, bands at 10 k-points): 5 s on 4 vCPUs (AMD EPYC).", "Together these used 3.7 vCPU-minutes."]}}